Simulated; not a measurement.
{"formula": "Ti4N", "space_group": "Cmmm", "property": "optical response and colour of a metal", "method": {"name": "r²SCAN", "program": "dft", "known_error": "In our tests on 21 metals, its reflectance near 633 nm missed the measured one by 4 percentage points in the median, but by 19 to 28 in copper, TiN and AuAl₂, and in an earlier test by 38 in VN."}, "notes": ["The spectrum is that of independent particles, without local fields or spin–orbit coupling. The free electrons' damping isn't calculated, but taken as 0.1 eV. The transitions between bands are smeared by 0.1 eV, and their lifetimes, which would smooth peaks and dips, are left out.", "A reflectance is a flat surface's at normal incidence, and the colour is that of its mirror reflection in daylight. They and ε are means over polarisations. The film is free-standing and has that mean ε, and the sunlight is AM1.5G. The sphere is far smaller than the wavelength, and a value for a range is a mean over photon energy.", "The lowest plasmon is taken as the first energy at which ε₁ rises through zero with an ε₂ under 2, or under 5 if that zero is sharp. The strongest peak of energy loss can lie far higher. Over 8 eV ε₁ often grazes zero, so the plasmon can be many eV wide, and another zero could have counted. Its energy hasn't been tested against measurement."], "values": {"unscreened_plasma_energy_of_free_electrons_eV": 2.73, "least_unscreened_plasma_energy_over_polarisations_eV": 2.25, "polarisation_of_plasmon_and_onset": "along c", "lowest_plasmon_eV": 15.51, "interband_onset_eV": null, "reflectance_percent": {"450 nm": 53, "550 nm": 52, "633 nm": 53, "650 nm": 53}, "permittivity_at_633_nm": {"ε1": 2.9, "ε2": 22}, "interband_ε2": {"0.5 eV": 39, "0.75 eV": 37, "1 eV": 31, "1.25 eV": 29, "1.5 eV": 27, "2 eV": 21, "3 eV": 15, "5 eV": 7.2}, "colour_CIELAB": {"L*": 77, "a*": 0, "b*": -1, "C*": 1}, "sunlight_absorbed_by_an_opaque_piece_percent": 45, "daylight_through_a_10_nm_film_percent": 21, "width_of_hyperbolic_range_eV": 0.0, "absorption_of_a_small_sphere_in_water_um2_per_um3": {"400 to 700 nm": 13, "700 to 1350 nm": 4.5}, "mean_interband_ε2_from_800_to_2500_nm": 32}, "structure": {"cell": {"a": 6.972, "b": 6.928, "c": 3.018}, "sites": [["Ti", "4g", 0.2963, 0, 0], ["Ti", "4j", 0, 0.203, 0.5], ["N", "2c", 0.5, 0, 0.5]], "relaxed_in": "r²SCAN", "starting_structure": "a calculated one from the Alexandria database"}, "ground_state": {"method": "r²SCAN", "program": "dft", "energy_above_hull_meV_per_atom": 32, "magnetic_order": "none"}, "notes_on_the_results": {"notes": ["The free electrons' plasma energy is 2.73 eV (2.3 along a, 2.2 along b and 3.5 along c). The plasmon is given for light polarised along c, where the crystal conducts best. That polarisation's ε₁ first rises through zero at 0.64 eV, but with an ε₂ of 31 that is too damped to count as a plasmon. The lowest zero that is sharp, or has little loss, is the plasmon at 15.51 eV. By axis, the lowest plasmons are: none under 8 eV (a zero at 0.31 eV is too damped) along a, 6.76 eV (a zero at 0.29 eV is too damped) along b and none under 8 eV (a zero at 0.64 eV is too damped) along c.", "For light polarised along c, the ε₂ of the transitions between bands is already over 1 at 0.3 eV, the lowest energy that is looked at, so no onset is given. A clear window, in which it stays under 1 just above the plasmon, is looked for only where the plasmon lies under 5 eV.", "At 633 nm, depending on the polarisation, it reflects 53% along a, 49% along b and 57% along c, a contrast of 9 points by the unrounded values.", "The absorption of a small sphere of it in water has no strong, clear peak between 0.5 and 5 eV, but rises to 69 μm² per μm³ by 5 eV. The sphere's plasmon needs ε₁ near −3.5 and a small ε₂.", "From 3.09 eV to 3.66 eV, ε₁ is negative for one polarisation and positive for another, and that is the widest of several such stretches. But to count as hyperbolic it has to be larger in size than ε₂ in both, and no such range is 0.05 eV wide. Within that stretch it comes nearest at 3.24 eV, where ε is −3.1 + 13i along a, 0.58 + 13i along b and −2.4 + 14i along c."]}, "run_times": {"this_property": ["r²SCAN single point with independent-particle optics (5 atoms, 800 k-points, 43 empty bands): 20 min on 4 vCPUs (AMD EPYC)."]}}